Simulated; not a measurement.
{"formula": "BaErCuSe3", "space_group": "Cmcm", "property": "band gap under pressure", "method": {"name": "r²SCAN+rVV10, from cells of slightly less and more volume with the shape and atoms relaxed, at 0 K", "program": "our DFT code", "known_error": "In our tests of r²SCAN on nine mostly stiff crystals without moments, the gap's dE/d ln V was on average 1.0 eV from the measured one and its dE/dP 7 meV per GPa, though a soft crystal's error per GPa can be many times that; none of those tests used our PAW files with 4f in the core."}, "notes": ["With 4f held in the core, the band edges are those of the other electrons, and the real crystal may have a 4f level between them.", "The remaining notes are on the crystal's structure and ground state.", "Er is calculated as trivalent, with its 4f electrons held in the core, so their moment and levels are left out. Its PAW file is pslibrary's, regenerated with an added f projector that was set by agreement with VASP.", "r²SCAN+rVV10 puts Cu's and Ag's filled d levels too high, so such a compound's gap is typically 0.6 to 1.1 eV too narrow, and can close."], "caution": "Some of these results are doubtful; see the notes after them.", "structure": {"cell": {"a": 4.121, "b": 13.897, "c": 10.49}, "sites": [["Ba", "4c", 0, 0.2536, 0.25], ["Er", "4a", 0, 0, 0], ["Cu", "4c", 0, 0.5329, 0.25], ["Se", "4c", 0, 0.9325, 0.25], ["Se", "8f", 0, 0.366, 0.5594]], "relaxed_in": "r²SCAN+rVV10", "starting_structure": "a calculated one from the Open Quantum Materials Database"}, "values": {"gap_slope_with_pressure_meV_per_GPa": -24.1, "gap_slope_with_log_volume_eV": 1.32, "least_direct_gap_slope_with_log_volume_eV": 0.17, "hydrostatic_bulk_modulus_GPa": 54.7}, "ground_state": {"method": "r²SCAN+rVV10", "program": "our DFT code", "energy_above_hull_meV_per_atom": 0, "band_gap_eV": 1.17, "magnetic_order_without_4f_moments": "none"}, "notes_on_the_results": {"notes": ["With 2% less and more volume (steps of 0.02 in ln V), and the shape and atoms relaxed, the pressure changes by +1.14 and −1.04 GPa, which is a bulk modulus of 54.7 GPa. Each 1% of volume changes a by 0.28%, b by 0.43% and c by 0.30%.", "The r²SCAN+rVV10 gap changes by −28 meV when squeezed and by +25 meV when stretched, so dE/d ln V is 1.32 eV and dE/dP is −24.1 meV per GPa.", "The least direct gap changes by −4 meV when squeezed and by +3 meV when stretched, so its dE/d ln V is 0.17 eV and its dE/dP is −3.0 meV per GPa.", "A slope of under 1 eV in the volume is within the method's error, so even its sign is unsure."]}, "run_times": {"this_property": ["Our DFT code, r²SCAN+rVV10 relaxation in a fixed cell, 6 runs (12 atoms, 144 k-points): from 15 s (2 steps) to 24 s (4 steps) on 16 vCPUs (AMD EPYC), summing to 2.0 min.", "Our DFT code, r²SCAN+rVV10 single point with band energies, 2 runs (12 atoms, 48 k-points, bands at 31 k-points): 21 to 22 s each on 4 vCPUs (AMD EPYC).", "Our DFT code, r²SCAN+rVV10 single point with band energies (12 atoms, 48 k-points, bands at 54 k-points): 13 s on 16 vCPUs (AMD EPYC).", "Together these used 39 vCPU-minutes."]}}